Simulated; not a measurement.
{"formula": "Ba2MgAg4Zn3", "space_group": "P-4m2", "property": "plasma frequency and Fermi velocity", "method": {"name": "r²SCAN", "program": "The DFT code and BoltzTraP2 26.3.1", "known_error": "In our tests on 28 metals, its plasma frequencies missed the measured ones by 13% in the median and were mostly too high, most of all in the magnets Fe and FeSn, at 1.7 and 2.6 times the measured."}, "notes": ["BoltzTraP2 interpolated the bands from 228 irreducible k-points. The sums over the Fermi surface are at 300 K, without spin–orbit coupling. The plasma frequency is Drude's, unscreened. All electrons are taken to have one mean free path λ, which isn't calculated. Correlations that make electrons heavier are left out."], "values": {"plasma_frequency_eV": 4.62, "rms_fermi_velocity_1e5_m_per_s": 6.46, "resistivity_times_mean_free_path_1e-16_ohm_m2": 16.4, "lowest_plasma_frequency_eV": 4.24, "highest_plasma_frequency_eV": 4.8, "resistivity_times_mean_free_path_along_best_axis_1e-16_ohm_m2": 15.0, "resistivity_times_mean_free_path_along_worst_axis_1e-16_ohm_m2": 20.2}, "structure": {"cell": {"a": 4.724, "c": 10.755}, "sites": [["Ba", "2g", 0, 0.5, 0.2613], ["Mg", "1a", 0, 0, 0], ["Ag", "1c", 0.5, 0.5, 0.5], ["Ag", "1d", 0, 0, 0.5], ["Ag", "2g", 0, 0.5, 0.866], ["Zn", "1b", 0.5, 0.5, 0], ["Zn", "2g", 0, 0.5, 0.6161]], "relaxed_in": "r²SCAN", "starting_structure": "a calculated one from the Alexandria database"}, "ground_state": {"method": "r²SCAN", "program": "dft", "energy_above_hull_meV_per_atom": 67, "magnetic_order": "none"}, "notes_on_the_results": {"notes": ["The plasma frequency is 4.80 eV in the ab plane and 4.24 along c, with a root mean square of 4.62. On their own k-mesh, these sums have 0.47 states per eV and atom at the Fermi level.", "The resistivity times λ is 15.0 × 10⁻¹⁶ Ω m² in the ab plane and 20.2 along c, with a harmonic mean of 16.4."]}, "run_times": {"this_property": ["r²SCAN single point with band energies (10 atoms, 196 k-points, bands at 40 k-points): 27 s on 4 vCPUs (AMD EPYC).", "r²SCAN single point with band energies, 4 runs (10 atoms, 196 k-points): from 17 s (bands at 98 k-points) to 58 s (bands at 320 k-points) on 16 vCPUs (AMD EPYC), summing to 2.2 min.", "BoltzTraP2, band interpolation and Boltzmann transport, 3 runs (10 atoms, 10 bands): from 8 s (40 irreducible k-points) to 9 s (98 irreducible k-points) on 4 vCPUs (Intel Xeon), summing to 25 s.", "Together these used 39 vCPU-minutes."]}}